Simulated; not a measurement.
{"formula": "SnNb2O6", "space_group": "C2/c", "property": "the band gap in LAK, TASK, mTASK or HLE17, semilocal stand-ins for a hybrid", "method": {"name": "a meta-GGA made for gaps, starting from the crystal as relaxed in r²SCAN", "program": "VASP 6.6.1", "settings": {"functional": "LAK"}, "run_in": "LAK", "in_general": "Each meta-GGA is self-consistent on the ground state's structure and magnetic order, without spin–orbit coupling. Against measured gaps, our mean signed errors for s–p semiconductors and for insulators over 4.5 eV were: TASK +0.1 and −0.5 eV, mTASK +0.4 and +0.5, LAK −0.2 and −2.4, HLE17 −0.3 and −1.7, and r²SCAN −0.6 and −2.5. All were low for oxides with empty d shells, and TASK averaged −0.7 in oxides and fluorides. VASP gives the levels, and our own scripts find the band edges. Any check in GPAW calls Libxc through a wrapper of our own for LAK and HLE17, and makes some of its PAW files afresh."}, "structure": {"cell": {"a": 17.168, "b": 4.892, "c": 5.586, "beta": 91.4}, "sites": [["Sn", "4e", 0, 0.2273, 0.25], ["Nb", "8f", 0.1699, 0.2407, 0.6749], ["O", "8f", 0.0729, 0.0804, 0.5931], ["O", "8f", 0.1435, 0.4605, 0.9267], ["O", "8f", 0.2192, 0.0607, 0.3508]], "relaxed_in": "r²SCAN", "starting_structure": "a measured one from the Crystallography Open Database"}, "values": {"band_gap_in_LAK_in_eV": 1.88, "excess_of_the_least_direct_gap_over_the_band_gap_in_LAK_in_eV": 0.11}, "notes_on_the_results": {"notes": ["Band gap in LAK, by VASP, on the structure that r²SCAN gave: 1.88 eV, indirect, from the zone-boundary point k = (1, 0, 0) to a point near k = (0.98, 0.27, −0.14). The least direct gap is 1.99 eV, at a point near k = (0.98, 0.19, 0.06). Here k is in the reciprocal axes of the conventional cell.", "Band gap in r²SCAN itself, by our DFT code in the ground state: 1.93 eV, indirect, from the zone-boundary point k = (1, 0, 0) to a point near k = (0.98, 0.27, −0.14)."]}, "run_times": {"this_calculation": ["VASP, LAK ground state and band-edge search (18 atoms, 36 k-points): 9.1 min on 16 vCPUs (AMD EPYC)."]}}